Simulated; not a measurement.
{"material": "amorphous Sb₅Se₉₅", "family": "selector and phase-change alloys", "design": {"base": "Se", "second": "Sb", "second_percent": 5, "third": null, "third_percent": 0, "fourth": null, "fourth_percent": 0}, "nominal_atomic_percent": {"Sb": 5.0, "Se": 95.0}, "method": "One cell of this glass, which learned potentials quenched from the melt and DFT then relaxed. One cell's values scatter about the glass's. The melts were cooled under a load, which was chosen to bring six trial glasses near their measured densities. So fast a quench leaves more disorder than a real glass has, and the composition may really crystallise or unmix. VASP then calculated the cells in r²SCAN+rVV10 at one k-point, without spin. A cell counts as relaxed if no force is over 0.15 eV/Å. A learned potential proposes how the ions follow a strain or a field, and directions in which it slides are pinned. That can leave one cell's modulus a fifth too high. The moduli are Voigt's averages, an upper bound. Neighbours are counted within 0.4 Å of the sum of their covalent radii but not across four-membered rings, and their means are over the atoms. The mean bond length averages each kind of bond's median. The formation energy is from the elements' crystals and molecules, whose runs had their own cutoff and k-meshes, with no correction. The electrons' responses are plain r²SCAN's. The spectrum is of independent electrons on a finer mesh, with the empty bands raised by HSE06's shift. Tauc's line is fitted where α is 100,000 to 400,000 per cm. The index is at 1550 nm, from that spectrum alone. The index leaves out the defects' absorption, below the Tauc gap or under 0.25 eV in r²SCAN. A nearly gapless cell's index can be a fifth from the others'.", "check_against_measurements": {"summary": "Against measurements on chalcogenide films and glasses, this method's mean error, and its root-mean-square error in a change, were: density 3% low and 4% (32 cases, and 1 with no value); Young's modulus 14% low and 20% (32 cases); index 7% high and 11% (18 cases); dielectric constant κ 4% high and 24% (8 cases, and 2 with no value); Tauc gap 22% low and 29% (27 cases). Over amorphous materials of all sorts, they were 1% high and 2% for 50 bond lengths, and 1% high and 13% for 53 coordination numbers. Between like materials the Tauc gap did no better than predicting no change. There were too few cases to judge dielectric constant κ. No formation energy or thermal conductivity was compared.", "properties": {"density": {"bar": "met", "least_change_taken_as_resolved": "10%"}, "Young's modulus": {"bar": "missed, with an error in a change of 20%, against a bar of 13% and 44% for predicting no change", "least_change_taken_as_resolved": "22%"}, "refractive index": {"bar": "missed, with an error in a change of 11%, against a bar of 3.5% and 22% for predicting no change", "least_change_taken_as_resolved": "13%"}, "mean bond length": {"bar": "missed, with an error in a change of 2.7% among films, against a bar of 2% and 22% for predicting no change", "least_change_taken_as_resolved": "4%"}, "mean coordination number": {"bar": "missed, with an error in a change of 13% (15% among films), against a bar of 10% and 69% for predicting no change", "least_change_taken_as_resolved": "17%"}}, "failed": {"Tauc gap, between like materials": "an error in a change of 29%, against a bar of 9% and 24% for predicting no change"}}, "atoms_in_the_cell": {"Sb": 6, "Se": 95}, "density_g_per_cm3": 4.366, "youngs_modulus_gpa": 13.463, "mean_coordination": 2.099, "mean_bond_length_angstrom": 2.428, "formation_energy_ev_per_atom": 0.065, "refractive_index": 2.803, "tauc_gap_ev": 1.35, "bulk_modulus_gpa": 11.063, "shear_modulus_gpa": 5.19, "hse06_gap_between_levels_at_gamma_ev": 0.318, "failures": ["It gave no response to a field. Its gap in r²SCAN is under 0.25 eV, which is too narrow for a finite field."], "structure_from_the_learned_potential": {"cubic_cell_side_angstrom": 14.655, "positions_angstrom": {"Sb": [[11.229, 2.988, 2.776], [5.646, 10.708, 11.696], [3.162, 4.811, 0.535], [10.039, 0.006, 10.325], [5.151, 13.863, 14.03], [7.771, 12.0, 7.147]], "Se": [[9.692, 0.507, 1.144], [9.904, 6.751, 8.594], [6.503, 5.018, 5.535], [0.158, 7.755, 4.292], [1.962, 8.048, 12.972], [12.428, 10.061, 2.833], [6.385, 5.907, 1.778], [0.447, 1.454, 7.92], [14.23, 11.313, 11.435], [7.566, 6.982, 8.559], [13.261, 4.345, 9.896], [0.51, 5.152, 8.863], [13.566, 0.546, 13.935], [1.918, 5.224, 10.816], [12.531, 6.185, 11.186], [11.866, 9.871, 0.591], [1.34, 12.717, 6.503], [4.922, 8.624, 3.588], [13.556, 9.109, 11.0], [9.774, 3.98, 5.817], [14.175, 9.752, 7.433], [12.628, 7.777, 3.431], [12.067, 1.77, 12.596], [4.792, 1.086, 5.706], [7.829, 11.717, 10.606], [1.661, 8.513, 0.581], [11.033, 3.605, 0.261], [9.102, 8.221, 2.317], [8.474, 6.419, 0.857], [9.482, 9.928, 0.808], [4.923, 7.71, 1.387], [3.69, 6.435, 13.112], [0.021, 12.01, 4.668], [6.097, 14.078, 1.877], [14.507, 13.857, 7.934], [3.937, 12.044, 4.088], [13.523, 1.135, 2.442], [5.874, 4.108, 12.374], [13.575, 5.98, 13.347], [10.57, 7.29, 6.407], [11.332, 0.579, 6.415], [4.616, 2.716, 2.99], [12.208, 12.244, 12.227], [4.969, 0.066, 7.849], [10.482, 13.606, 7.999], [2.712, 12.91, 10.578], [11.78, 5.866, 0.17], [3.868, 5.321, 9.573], [2.92, 8.913, 6.757], [10.704, 13.656, 2.62], [5.192, 9.314, 6.7], [1.324, 1.621, 11.561], [1.395, 13.889, 12.19], [13.771, 3.605, 5.265], [12.428, 0.998, 10.38], [0.849, 13.137, 2.782], [6.685, 4.923, 7.911], [5.131, 11.667, 7.104], [1.06, 3.227, 0.379], [12.669, 13.017, 14.355], [10.324, 9.59, 6.136], [9.17, 13.752, 13.9], [7.276, 14.564, 8.051], [13.817, 1.202, 4.699], [2.931, 1.131, 2.904], [6.921, 8.378, 12.45], [13.303, 4.546, 3.219], [9.068, 9.792, 10.014], [7.365, 0.191, 12.962], [4.945, 13.495, 11.016], [0.975, 6.39, 1.255], [5.757, 10.832, 3.332], [12.444, 9.457, 8.941], [4.481, 6.064, 5.208], [9.102, 12.17, 3.47], [8.114, 9.815, 5.358], [2.762, 4.329, 5.441], [2.631, 11.794, 2.07], [2.234, 1.611, 9.48], [2.23, 1.209, 0.646], [2.544, 8.775, 9.132], [14.565, 7.537, 6.592], [8.992, 5.171, 11.974], [8.78, 2.188, 9.574], [3.829, 2.953, 6.901], [6.593, 1.65, 2.015], [4.35, 2.855, 13.521], [7.941, 3.901, 13.606], [9.166, 8.915, 12.178], [4.408, 7.65, 9.837], [9.391, 4.738, 3.613], [5.837, 11.376, 14.187], [7.957, 13.542, 5.043], [10.259, 3.644, 10.743], [9.462, 1.625, 5.466]]}}, "structure_relaxed_by_dft": {"cubic_cell_side_angstrom": 14.63, "positions_angstrom": {"Sb": [[11.191, 2.649, 2.659], [5.865, 10.577, 11.655], [3.294, 4.554, 0.344], [10.036, 0.329, 10.475], [4.922, 13.664, 13.855], [7.657, 12.158, 7.28]], "Se": [[9.465, 0.525, 0.932], [10.018, 6.818, 8.429], [6.548, 5.302, 5.185], [14.581, 7.878, 4.126], [2.053, 7.718, 12.908], [12.145, 10.285, 2.677], [6.331, 5.752, 1.783], [0.198, 1.339, 7.889], [14.157, 11.347, 11.487], [7.667, 6.796, 8.444], [13.524, 4.308, 10.013], [0.598, 5.257, 8.778], [13.451, 0.489, 13.969], [2.195, 5.19, 10.586], [12.713, 6.114, 11.346], [11.361, 9.93, 0.515], [1.282, 12.626, 6.41], [4.933, 8.646, 3.502], [13.601, 9.097, 11.085], [10.55, 3.679, 6.203], [14.166, 9.624, 7.426], [12.337, 8.027, 3.384], [12.12, 1.904, 12.621], [4.628, 1.102, 5.805], [8.16, 11.731, 11.005], [1.8, 8.34, 0.53], [10.945, 3.647, 0.275], [8.869, 8.209, 2.541], [8.609, 6.221, 1.277], [9.011, 9.888, 0.941], [5.024, 7.63, 1.333], [3.925, 6.295, 13.006], [14.583, 11.915, 4.593], [5.918, 14.128, 1.804], [14.447, 13.65, 7.932], [3.899, 12.083, 3.92], [13.541, 1.281, 2.461], [5.919, 3.616, 12.147], [13.733, 5.859, 13.493], [10.653, 7.569, 6.284], [11.492, 0.127, 6.655], [4.544, 2.803, 2.922], [12.06, 12.244, 12.117], [4.874, 0.164, 7.965], [10.382, 13.483, 8.325], [2.572, 12.883, 10.58], [11.884, 5.831, 0.288], [4.112, 5.525, 9.33], [2.939, 9.008, 6.662], [10.491, 13.812, 2.579], [5.199, 9.472, 6.63], [1.146, 1.666, 11.486], [1.304, 13.932, 12.197], [13.514, 3.743, 5.268], [12.498, 1.087, 10.411], [0.737, 13.162, 2.741], [6.967, 4.793, 7.461], [5.036, 11.83, 7.062], [1.064, 3.161, 0.3], [12.346, 13.023, 14.288], [10.351, 9.877, 6.25], [8.969, 13.545, 13.817], [7.193, 0.08, 8.244], [13.889, 1.38, 4.732], [2.875, 1.197, 2.951], [7.004, 8.199, 12.364], [12.961, 4.647, 3.256], [9.177, 9.813, 10.044], [7.189, 14.606, 12.784], [4.822, 13.465, 10.982], [1.33, 6.214, 1.363], [5.734, 10.891, 3.193], [12.49, 9.307, 9.003], [4.407, 6.246, 5.357], [9.002, 12.285, 3.595], [8.164, 10.031, 5.37], [2.786, 4.459, 5.334], [2.532, 11.9, 1.926], [2.015, 1.629, 9.384], [2.16, 1.114, 0.679], [2.54, 8.853, 9.057], [14.484, 7.463, 6.403], [8.901, 5.105, 12.222], [8.969, 2.529, 9.428], [3.652, 3.038, 6.912], [6.456, 1.696, 1.826], [4.369, 2.451, 13.364], [7.981, 3.313, 13.362], [9.296, 8.575, 12.019], [4.481, 7.864, 9.779], [9.721, 4.614, 4.321], [5.74, 11.208, 14.158], [7.953, 13.747, 5.184], [10.314, 4.031, 10.627], [9.779, 1.385, 5.649]]}}, "run_times": ["melt and quench on a learned NEP in LAMMPS, and an anneal on PET-MAD-S 1.6, 6 runs (97 to 101 atoms): 680 to 1,158 s each on 4 vCPUs (AMD EPYC, Intel Xeon).", "r²SCAN+rVV10 relaxation in VASP, 6 runs (97 to 101 atoms): 919 to 2,562 s each on 16 vCPUs (AMD EPYC).", "r²SCAN response to a field in VASP, 3 runs (97 to 101 atoms): 1,474 to 7,186 s each on 16 vCPUs (AMD EPYC, Intel Xeon).", "r²SCAN+rVV10 force constants in VASP, 3 runs (97 to 101 atoms): 640 to 764 s each on 16 vCPUs (AMD EPYC, Intel Xeon).", "r²SCAN+rVV10 elastic constants in VASP, 5 runs (97 to 101 atoms): 921 to 1,307 s each on 16 vCPUs (AMD EPYC).", "HSE06 levels in VASP, 4 runs (97 to 101 atoms): 164 to 285 s each on 16 vCPUs (AMD EPYC).", "r²SCAN optical spectrum in VASP, 4 runs (97 to 101 atoms): 688 to 1,066 s each on 16 vCPUs (AMD EPYC, Intel Xeon).", "r²SCAN response to a field in VASP, with no result: 97 s on 16 vCPUs (AMD EPYC).", "r²SCAN+rVV10 elastic constants in VASP, with no result: 337 s on 16 vCPUs (AMD EPYC)."]}